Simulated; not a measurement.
{"formula": "RbSb", "space_group": "P2_12_12_1", "property": "relaxed structure and ground state", "method": {"name": "PBE", "program": "dft", "in_general": "The crystal is relaxed with density functional theory in a plane-wave PAW code, using PBE, a GGA functional, with spin. DFT starts from a learned potential's guess (PET-MAD or PET-OMat) where that lies near the starting structure, and from the starting structure too where the guess goes far. A few collinear magnetic orders are tried wherever a moment survives, and the relaxation keeps the starting symmetry unless such an order lowers it. All this is at 0 K, for perfectly ordered crystals, without zero-point energy, spin–orbit coupling, a Hubbard U or long-range dispersion forces."}, "values": {"volume_Å3_per_atom": 44.93, "density_g_per_cm3": 3.83, "formation_energy_eV_per_atom": -0.433, "band_gap_eV": 0.55, "least_direct_gap_eV": 0.55, "magnetic_order": "none"}, "structure": {"cell": {"a": 7.358, "b": 7.5, "c": 13.027}, "sites": [["Rb", "4a", 0.0961, 0.1004, 0.4191], ["Rb", "4a", 0.1684, 0.3523, 0.7916], ["Sb", "4a", 0.0912, 0.5556, 0.5354], ["Sb", "4a", 0.1698, 0.1735, 0.1179]], "relaxed_in": "PBE", "starting_structure": "a measured one from the Crystallography Open Database", "before_relaxation": {"space_group": "P2_12_12_1", "cell": {"a": 7.197, "b": 7.315, "c": 12.815}, "sites": [["Rb", "4a", 0.0926, 0.1028, 0.4169], ["Rb", "4a", 0.1744, 0.3443, 0.7866], ["Sb", "4a", 0.0897, 0.5551, 0.5341], ["Sb", "4a", 0.174, 0.1701, 0.1194]]}}, "measured": ["Measured at an unlisted temperature: a = 7.197 Å, b = 7.315 Å and c = 12.815 Å (Zeitschrift für Naturforschung B 34, 1678, 1979; COD 7221396). The relaxed volume is 6.6% larger. In the measured cell, the relaxed fractional coordinates put every atom within 0.10 Å of its measured place."], "notes_on_the_results": {"notes": ["Relaxed RbSb: space group P2_12_12_1, 16 atoms in the primitive cell, 44.93 Å³ per atom, 3.83 g/cm³", "Neighbours: Rb1 has 7 Sb at 3.73 to 4.36 Å and 6 Rb at 4.16 to 4.80 Å [1 more Sb at 4.75 Å]. Rb2 has 8 Sb (5 at 3.70 to 3.88 and 3 at 4.38 to 4.70 Å) and 6 Rb at 4.16 to 4.76 Å. Sb1 has 2 Sb at 2.89 and 2.91 Å (116° apart) and 6 Rb at 3.70 to 3.94 Å [1 more Rb at 4.36 Å]. Sb2 has 2 Sb at 2.89 and 2.91 Å (111° apart) and 7 Rb at 3.73 to 4.46 Å [2 more Rb at 4.70 to 4.75 Å].", "Formation energy: −0.433 eV per atom, from bcc Rb (space group Im-3m) and rhombohedral Sb (space group R-3m).", "Magnetism: no moments survive from a start with parallel spins.", "Band gap (PBE): 0.55 eV, direct, at Γ."]}, "run_times": {"this_calculation": ["PBE single point (16 atoms, 18 k-points, spin-polarised): 39 s on 4 vCPUs (Intel Xeon).", "PBE relaxation, 2 runs (16 atoms): 9 s (75 k-points, 2 steps) and 16 s (36 k-points, 7 steps) on 16 vCPUs (AMD EPYC).", "PBE single point with band energies (16 atoms, 36 k-points, bands at 66 k-points): 17 s on 16 vCPUs (AMD EPYC).", "PBE single point with band energies (16 atoms, 36 k-points, bands at 4 k-points): 31 s on 4 vCPUs (Intel Xeon).", "Together these used 16 vCPU-minutes."]}}